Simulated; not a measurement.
{"formula": "CdThMo3O12", "space_group": "P6_3/m", "property": "refractive index and optical absorption", "method": {"name": "r²SCAN by independent particles, moved to HSE06's gap, without excitons, local fields, phonons or spin–orbit coupling", "program": "dft", "known_error": "In our tests on 54 crystals with direct gaps over 1.2 eV, it missed the refractive index measured below the gap by 3% on average, while Abbe numbers were about a quarter too high, and absorption near the edge was often only half the measured."}, "notes": ["The onsets share the error of HSE06's gap. In our tests on 35 oxides of early transition metals to which it gave over 4 eV, HSE06's gap was always wider than the measured one, mostly an edge of absorption, by 1.0 eV on average.", "Coordinates of k are in the reciprocal axes of the conventional cell.", "The remaining notes are on the crystal's structure and ground state.", "In a wide-gap oxide of Ti, V, Nb, Ta, Mo or W, the gap in r²SCAN is typically 0 to 15% below the measured edge of absorption, by our tests."], "values": {"refractive_index_at_long_wavelengths": 2.0, "electronic_permittivity": 4.02, "refractive_index_at_589_nm": 2.05, "refractive_index_at_589_nm_by_polarisation": {"across c": 2.04, "along c": 2.07}, "birefringence_at_long_wavelengths": 0.026, "birefringence_at_589_nm": 0.028, "abbe_number": 29, "onset_of_direct_absorption_at_1_per_μm_eV": 5.27, "onset_above_band_gap_eV": 0.06, "onset_of_direct_absorption_at_10_per_μm_eV": 5.51, "direct_absorption_at_589_nm_per_μm": 0, "efficiency_of_an_ideal_solar_cell_0.5_μm_thick_by_direct_absorption_percent": 0.0}, "structure": {"cell": {"a": 9.832, "c": 6.359}, "sites": [["Cd", "2b", 0, 0, 0], ["Th", "2c", "1/3", "2/3", 0.25], ["Mo", "6h", 0.3879, 0.0973, 0.25], ["O", "6h", 0.0487, 0.4887, 0.25], ["O", "6h", 0.1783, 0.0176, 0.25], ["O", "12i", 0.2152, 0.7478, 0.5255]], "relaxed_in": "r²SCAN", "starting_structure": "a measured one from the Crystallography Open Database"}, "ground_state": {"method": "r²SCAN", "program": "dft", "energy_above_hull_meV_per_atom": 0, "magnetic_order": "none"}, "notes_on_the_results": {"notes": ["Every transition is moved up by 1.08 eV, which makes the least direct gap 5.26 eV, as in HSE06. The band gap in HSE06 is 5.21 eV, and without phonons nothing is absorbed between the two.", "The transition across r²SCAN's least direct gap, at a point near k = (0.33, 0.33, 0.24), is weak: its Kane energy 2|p|²/m is 0.10 eV, as a mean over polarisations (0.15 across c and 0.00 along c). That is summed over the 3 transitions within about 0.03 eV of the lowest. The first transition at that point whose mean Kane energy is 1 eV or more lies 0.64 eV higher.", "The polarisations' onsets lie close together: their spread, from where one reaches 1 per μm to where all do, is 0.02 eV.", "Up to 12 eV, the mean ε₂, smoothed by 0.1 eV, has peaks of 7.1 at 6.2 eV and 5.1 at 9.0 eV."]}, "run_times": {"this_property": ["HSE06 single point with band energies (34 atoms, 12 k-points, bands at 6 k-points): 67 s on 16 vCPUs (Intel Xeon).", "r²SCAN single point with independent-particle optics (34 atoms, 45 k-points, 310 bands, k·p interpolation between the k-points): 3.0 min on 4 vCPUs (AMD EPYC).", "r²SCAN single point with independent-particle optics (34 atoms, 45 k-points, 1 k-point for the optics, 116 empty bands): 72 s on 4 vCPUs (AMD EPYC).", "Together these used 35 vCPU-minutes."]}}